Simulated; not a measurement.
{"material": "amorphous Al₂Sn₂O₇ on 3C-SiC", "family": "amorphous insulators on silicon, germanium and other cubic channels", "design": {"channel": "3C-SiC", "host": "Sn", "guest": "Al", "share": 0.5, "nitrogen": 0}, "what": "one periodic stack of amorphous Al₂Sn₂O₇ and 3C-SiC(001), with two interfaces", "formula": "Al16Sn16C60O76Si70", "method": "A stack is periodic, with two abrupt interfaces on 3C-SiC(001), and has no native oxide, interlayer, hydrogen or fixed charge. Both of the channel's faces end in Si. The insulator has just enough extra anions to take the electrons of the faces' cut bonds. The insulator was melted and quenched between the faces by the learned potential PET-MAD, with every mass set to 25 u, under restraints that keep the channel whole, its back bonds free of anions, the anions apart and the film unpolarised. Then r²SCAN relaxed it for up to about eight steps at one k-point, with the channel's inner planes held, and lined up the two sides by the potentials at their atoms. The insulator's edges are medians over 6 cells of the glass alone, which PET-MAD quenched and r²SCAN relaxed. They are from PBE0 with 1/ε∞ of exact exchange, in one snapshot of PET-MAD's zero-point and 300 K vibrations. The channel's edges are HSE06's at r²SCAN's lattice, with the valence edge raised as spin–orbit coupling raises r²SCAN's. The code is our DFT code, but for the channel's lattice and spin–orbit shift and the glass's ε∞, which are VASP's.", "check_against_measurements": {"summary": "This method failed its check, against internal photoemission from one group on 12 channels and photoemission from seven groups on silicon. Between channels, a change in the insulator's conduction edge over the channel's valence edge was 0.68 eV off (root mean square), where 0.5 was allowed and predicting no change gives 0.70. A change of insulator was 0.69 eV off for electrons, against 0.64, and 0.87 for holes, against 0.92. Without silica, both were about twice as far off as predicting no change. Against internal photoemission, the conduction edges of insulators other than silica lay 0.5 eV too low on silicon, on average, and 0.5 eV too high on germanium. Barriers for holes were 0.7 eV too high on average, and Al₂O₃'s and HfO₂'s on silicon 0.9 to 2.3 eV too high. Nine of the alloy channels weren't compared, SiGe among them. The channel's gap, which the barrier for electrons subtracts, is unchecked, as are the density, the permittivity and the bonds.", "properties": {}}, "caveats": ["The potential feels no long-range field, and it sets where the ions near the interface end up, and so the interface's dipole. Melting eight pairs again in r²SCAN moved their mean barriers by up to 0.7 eV, and the standard errors leave that out.", "A stack has a gap if r²SCAN gives it over 0.3 eV at its one k-point. The others are averaged in, and the mean is unsound if they are the majority.", "By our own rule, a cell is partly crystallised if its cations' strongest Bragg peak is over half a perfect crystal's. Glassy ones have 0.15 to 0.4 of it, and some lie between.", "The hybrid's gaps of these glasses can miss those of real films by about 2 eV either way. Silica's is 9.9 eV against a measured 8.9 (Afanas'ev and Stesmans, 2000)."], "this_stack": {"electron_barrier_ev": -0.614, "hole_barrier_ev": 2.731, "r2scan_gap_at_one_k_point_ev": 0.032}, "mean_of_all_stacks": {"electron_barrier_ev": -0.317, "hole_barrier_ev": 2.433, "percent_with_a_gap": 70.0}, "partly_crystallised": false, "strongest_bragg_peak_of_the_cations": 0.271, "mean_atom_of_the_channel_faces": {"bonds_to_insulator_anions": 2.05, "bonds_to_insulator_cations": 0.0, "bonds_along_the_face": 0.0, "share_with_under_four_bonds": 0.0}, "largest_force_left_ev_angstrom": 0.105, "quench_ps": 13.8, "structure_from_learned_potential": {"lattice_angstrom": [[8.708, 4.354, 0.0], [-4.354, 8.708, 0.0], [0.0, 0.0, 30.066]], "sites_fractional": [["Si", 0.0308, 0.9955, 0.4377], ["Si", 0.3136, 0.1075, 0.4302], ["Si", 0.1742, 0.3761, 0.4357], ["Si", 0.5135, 0.521, 0.4383], ["Si", 0.3901, 0.8009, 0.4292], ["Si", 0.6686, 0.9052, 0.4399], ["Si", 0.5976, 0.2016, 0.4316], ["Si", 0.8841, 0.2952, 0.4307], ["Si", 0.8012, 0.6047, 0.4304], ["Si", 0.1087, 0.6819, 0.4428], ["C", 0.2469, 0.2489, 0.3948], ["C", 0.3513, 0.9538, 0.3945], ["C", 0.4494, 0.6505, 0.396], ["C", 0.5441, 0.3578, 0.3998], ["C", 0.6467, 0.0494, 0.3974], ["C", 0.7473, 0.7608, 0.3997], ["C", 0.8471, 0.4508, 0.3956], ["C", 0.9491, 0.1413, 0.3993], ["C", 0.0532, 0.8432, 0.4], ["C", 0.1504, 0.5412, 0.4003], ["Si", 0.0973, 0.1967, 0.3616], ["Si", 0.1978, 0.8981, 0.3624], ["Si", 0.2981, 0.5959, 0.3631], ["Si", 0.3977, 0.3042, 0.3624], ["Si", 0.5006, 0.0003, 0.3607], ["Si", 0.5999, 0.7028, 0.3622], ["Si", 0.6956, 0.4012, 0.3619], ["Si", 0.7998, 0.0948, 0.363], ["Si", 0.9017, 0.8038, 0.3643], ["Si", 0.0011, 0.4997, 0.3622], ["C", 0.15, 0.05, 0.3258], ["C", 0.45, 0.15, 0.3258], ["C", 0.35, 0.45, 0.3258], ["C", 0.65, 0.55, 0.3258], ["C", 0.55, 0.85, 0.3258], ["C", 0.85, 0.95, 0.3258], ["C", 0.75, 0.25, 0.3258], ["C", 0.05, 0.35, 0.3258], ["C", 0.95, 0.65, 0.3258], ["C", 0.25, 0.75, 0.3258], ["Si", 0.0, 0.0, 0.2896], ["Si", 0.3, 0.1, 0.2896], ["Si", 0.2, 0.4, 0.2896], ["Si", 0.5, 0.5, 0.2896], ["Si", 0.4, 0.8, 0.2896], ["Si", 0.7, 0.9, 0.2896], ["Si", 0.6, 0.2, 0.2896], ["Si", 0.9, 0.3, 0.2896], ["Si", 0.8, 0.6, 0.2896], ["Si", 0.1, 0.7, 0.2896], ["C", 0.25, 0.25, 0.2534], ["C", 0.35, 0.95, 0.2534], ["C", 0.45, 0.65, 0.2534], ["C", 0.55, 0.35, 0.2534], ["C", 0.65, 0.05, 0.2534], ["C", 0.75, 0.75, 0.2534], ["C", 0.85, 0.45, 0.2534], ["C", 0.95, 0.15, 0.2534], ["C", 0.05, 0.85, 0.2534], ["C", 0.15, 0.55, 0.2534], ["Si", 0.1, 0.2, 0.2172], ["Si", 0.2, 0.9, 0.2172], ["Si", 0.3, 0.6, 0.2172], ["Si", 0.4, 0.3, 0.2172], ["Si", 0.5, 1.0, 0.2172], ["Si", 0.6, 0.7, 0.2172], ["Si", 0.7, 0.4, 0.2172], ["Si", 0.8, 0.1, 0.2172], ["Si", 0.9, 0.8, 0.2172], ["Si", 1.0, 0.5, 0.2172], ["C", 0.15, 0.05, 0.181], ["C", 0.45, 0.15, 0.181], ["C", 0.35, 0.45, 0.181], ["C", 0.65, 0.55, 0.181], ["C", 0.55, 0.85, 0.181], ["C", 0.85, 0.95, 0.181], ["C", 0.75, 0.25, 0.181], ["C", 0.05, 0.35, 0.181], ["C", 0.95, 0.65, 0.181], ["C", 0.25, 0.75, 0.181], ["Si", 0.0, 0.0, 0.1448], ["Si", 0.3, 0.1, 0.1448], ["Si", 0.2, 0.4, 0.1448], ["Si", 0.5, 0.5, 0.1448], ["Si", 0.4, 0.8, 0.1448], ["Si", 0.7, 0.9, 0.1448], ["Si", 0.6, 0.2, 0.1448], ["Si", 0.9, 0.3, 0.1448], ["Si", 0.8, 0.6, 0.1448], ["Si", 0.1, 0.7, 0.1448], ["C", 0.25, 0.25, 0.1086], ["C", 0.35, 0.95, 0.1086], ["C", 0.45, 0.65, 0.1086], ["C", 0.55, 0.35, 0.1086], ["C", 0.65, 0.05, 0.1086], ["C", 0.75, 0.75, 0.1086], ["C", 0.85, 0.45, 0.1086], ["C", 0.95, 0.15, 0.1086], ["C", 0.05, 0.85, 0.1086], ["C", 0.15, 0.55, 0.1086], ["Si", 0.0992, 0.2017, 0.0732], ["Si", 0.1945, 0.9012, 0.0708], ["Si", 0.2973, 0.6024, 0.0716], ["Si", 0.4045, 0.3011, 0.0711], ["Si", 0.5009, 0.002, 0.0727], ["Si", 0.5985, 0.6994, 0.0725], ["Si", 0.6936, 0.399, 0.0702], ["Si", 0.7995, 0.1002, 0.071], ["Si", 0.9058, 0.7997, 0.0708], ["Si", 0.0005, 0.5005, 0.0725], ["C", 0.148, 0.0563, 0.0365], ["C", 0.4536, 0.1491, 0.0346], ["C", 0.3516, 0.453, 0.0364], ["C", 0.6427, 0.551, 0.0335], ["C", 0.5509, 0.8513, 0.0384], ["C", 0.859, 0.9499, 0.0341], ["C", 0.7417, 0.2489, 0.0332], ["C", 0.0488, 0.3503, 0.0374], ["C", 0.9525, 0.647, 0.0347], ["C", 0.2412, 0.7523, 0.033], ["Si", 0.9991, 0.0346, 0.9963], ["Si", 0.2991, 0.102, 0.001], ["Si", 0.2053, 0.3869, 0.0023], ["Si", 0.4802, 0.5337, 0.9958], ["Si", 0.3958, 0.8193, 0.0023], ["Si", 0.7068, 0.884, 0.0025], ["Si", 0.6033, 0.1663, 0.9925], ["Si", 0.8937, 0.3136, 0.0014], ["Si", 0.7989, 0.5989, 0.0005], ["Si", 0.1004, 0.6685, 0.9924], ["O", 0.1628, 0.5209, 0.974], ["O", 0.7277, 0.9598, 0.8083], ["Sn", 0.0968, 0.5121, 0.7993], ["O", 0.6021, 0.6483, 0.7602], ["Sn", 0.7068, 0.3604, 0.5761], ["O", 0.7185, 0.3581, 0.7909], ["O", 0.0199, 0.3423, 0.4574], ["O", 0.1773, 0.0623, 0.4567], ["O", 0.5785, 0.9395, 0.5793], ["O", 0.1384, 0.523, 0.733], ["O", 0.8287, 0.9265, 0.8947], ["Sn", 0.3732, 0.0325, 0.85], ["O", 0.5538, 0.2632, 0.6232], ["O", 0.0735, 0.9711, 0.9541], ["Sn", 0.8511, 0.7836, 0.7939], ["O", 0.8576, 0.0004, 0.5678], ["O", 0.9333, 0.6502, 0.4606], ["O", 0.7298, 0.7044, 0.8434], ["O", 0.6674, 0.5564, 0.4574], ["Al", 0.5998, 0.7965, 0.7215], ["O", 0.9852, 0.4508, 0.8486], ["O", 0.9746, 0.9483, 0.4849], ["Al", 0.2464, 0.4341, 0.6069], ["O", 0.8383, 0.4073, 0.5265], ["O", 0.3518, 0.9606, 0.9747], ["O", 0.4573, 0.1467, 0.4567], ["Al", 0.2922, 0.4725, 0.5151], ["O", 0.6042, 0.5004, 0.681], ["O", 0.5375, 0.9752, 0.7294], ["Al", 0.3934, 0.3275, 0.8103], ["O", 0.2667, 0.3375, 0.4772], ["Al", 0.0616, 0.7279, 0.6133], ["Sn", 0.5166, 0.3537, 0.8984], ["Al", 0.167, 0.8279, 0.8134], ["O", 0.7134, 0.3991, 0.8921], ["O", 0.0398, 0.714, 0.9449], ["Sn", 0.4259, 0.1967, 0.5723], ["O", 0.6464, 0.5495, 0.5861], ["Sn", 0.0168, 0.8638, 0.9016], ["O", 0.7338, 0.032, 0.652], ["Sn", 0.7856, 0.4913, 0.8409], ["O", 0.4691, 0.4574, 0.8422], ["Sn", 0.2231, 0.1363, 0.6639], ["O", 0.3673, 0.2402, 0.7013], ["O", 0.8789, 0.5789, 0.7775], ["Al", 0.8815, 0.9692, 0.6234], ["O", 0.3352, 0.0336, 0.5468], ["O", 0.8483, 0.4562, 0.9748], ["O", 0.1443, 0.5826, 0.4887], ["Sn", 0.514, 0.6196, 0.6292], ["Al", 0.2563, 0.365, 0.7314], ["Al", 0.3548, 0.9308, 0.7369], ["O", 0.2416, 0.2441, 0.609], ["O", 0.3041, 0.9404, 0.7926], ["Al", 0.4104, 0.6223, 0.768], ["O", 0.2136, 0.3319, 0.7902], ["O", 0.3746, 0.7225, 0.5955], ["O", 0.6232, 0.1938, 0.5428], ["Sn", 0.6576, 0.1172, 0.765], ["O", 0.5239, 0.8394, 0.4576], ["O", 0.7505, 0.7427, 0.9747], ["Sn", 0.7141, 0.4801, 0.7377], ["O", 0.4457, 0.6875, 0.9743], ["O", 0.1248, 0.3064, 0.6904], ["O", 0.7161, 0.9726, 0.4856], ["O", 0.5169, 0.9171, 0.8726], ["O", 0.1524, 0.8793, 0.5928], ["Al", 0.3373, 0.8978, 0.5876], ["O", 0.9391, 0.1783, 0.9737], ["O", 0.3923, 0.3967, 0.5598], ["O", 0.875, 0.4202, 0.6987], ["O", 0.422, 0.543, 0.4809], ["Al", 0.6872, 0.8827, 0.8635], ["O", 0.5894, 0.7895, 0.6617], ["O", 0.7413, 0.2501, 0.4558], ["O", 0.9946, 0.0814, 0.6575], ["Al", 0.0445, 0.4703, 0.6853], ["O", 0.2001, 0.9841, 0.7077], ["Al", 0.6931, 0.0166, 0.5416], ["O", 0.8528, 0.1071, 0.7334], ["O", 0.4622, 0.4548, 0.9506], ["O", 0.4001, 0.7578, 0.7284], ["O", 0.2504, 0.245, 0.9751], ["O", 0.6433, 0.2621, 0.7112], ["Sn", 0.822, 0.221, 0.6755], ["O", 0.8538, 0.2939, 0.616], ["O", 0.0134, 0.7545, 0.8409], ["O", 0.2516, 0.6598, 0.8021], ["Sn", 0.983, 0.5431, 0.5302], ["O", 0.1549, 0.4654, 0.5578], ["O", 0.4847, 0.1668, 0.797], ["Sn", 0.9726, 0.9374, 0.7111], ["O", 0.6617, 0.0164, 0.9746], ["O", 0.2505, 0.7728, 0.4556], ["Al", 0.4997, 0.3429, 0.6746], ["O", 0.4105, 0.4457, 0.7546], ["O", 0.557, 0.2139, 0.9443], ["Al", 0.5725, 0.958, 0.6371], ["O", 0.1051, 0.5603, 0.6382], ["O", 0.3628, 0.2294, 0.867], ["O", 0.1905, 0.9276, 0.8652], ["O", 0.9544, 0.6982, 0.5684], ["O", 0.3742, 0.4703, 0.6483], ["O", 0.7893, 0.8237, 0.7298], ["Sn", 0.0668, 0.0442, 0.5408], ["O", 0.036, 0.8579, 0.768], ["O", 0.3903, 0.0067, 0.6367], ["O", 0.9517, 0.8227, 0.6524]]}, "structure_after_r2scan": {"lattice_angstrom": [[8.708, 4.354, 0.0], [-4.354, 8.708, 0.0], [0.0, 0.0, 30.066]], "sites_fractional": [["Si", 0.0352, 0.9947, 0.438], ["Si", 0.3166, 0.107, 0.4311], ["Si", 0.176, 0.3747, 0.4366], ["Si", 0.517, 0.5208, 0.4387], ["Si", 0.3941, 0.8019, 0.4296], ["Si", 0.6731, 0.9023, 0.4398], ["Si", 0.5994, 0.2024, 0.432], ["Si", 0.8856, 0.2952, 0.4316], ["Si", 0.8036, 0.6031, 0.4311], ["Si", 0.1129, 0.6818, 0.4432], ["C", 0.2484, 0.2479, 0.396], ["C", 0.3526, 0.9543, 0.3953], ["C", 0.4514, 0.6506, 0.397], ["C", 0.5455, 0.3581, 0.4004], ["C", 0.6483, 0.0487, 0.3985], ["C", 0.7498, 0.7593, 0.4004], ["C", 0.8486, 0.4497, 0.3962], ["C", 0.9516, 0.1397, 0.4008], ["C", 0.0551, 0.8424, 0.4006], ["C", 0.1523, 0.5402, 0.4011], ["Si", 0.0985, 0.1968, 0.3619], ["Si", 0.2, 0.899, 0.3623], ["Si", 0.2997, 0.5963, 0.3634], ["Si", 0.3989, 0.3042, 0.3625], ["Si", 0.502, 0.0007, 0.3609], ["Si", 0.6012, 0.7026, 0.3622], ["Si", 0.6967, 0.4016, 0.362], ["Si", 0.8007, 0.095, 0.3633], ["Si", 0.9022, 0.8033, 0.3642], ["Si", 0.0019, 0.4995, 0.3625], ["C", 0.15, 0.05, 0.3258], ["C", 0.45, 0.15, 0.3258], ["C", 0.35, 0.45, 0.3258], ["C", 0.65, 0.55, 0.3258], ["C", 0.55, 0.85, 0.3258], ["C", 0.85, 0.95, 0.3258], ["C", 0.75, 0.25, 0.3258], ["C", 0.05, 0.35, 0.3258], ["C", 0.95, 0.65, 0.3258], ["C", 0.25, 0.75, 0.3258], ["Si", 0.0, 0.0, 0.2896], ["Si", 0.3, 0.1, 0.2896], ["Si", 0.2, 0.4, 0.2896], ["Si", 0.5, 0.5, 0.2896], ["Si", 0.4, 0.8, 0.2896], ["Si", 0.7, 0.9, 0.2896], ["Si", 0.6, 0.2, 0.2896], ["Si", 0.9, 0.3, 0.2896], ["Si", 0.8, 0.6, 0.2896], ["Si", 0.1, 0.7, 0.2896], ["C", 0.25, 0.25, 0.2534], ["C", 0.35, 0.95, 0.2534], ["C", 0.45, 0.65, 0.2534], ["C", 0.55, 0.35, 0.2534], ["C", 0.65, 0.05, 0.2534], ["C", 0.75, 0.75, 0.2534], ["C", 0.85, 0.45, 0.2534], ["C", 0.95, 0.15, 0.2534], ["C", 0.05, 0.85, 0.2534], ["C", 0.15, 0.55, 0.2534], ["Si", 0.1, 0.2, 0.2172], ["Si", 0.2, 0.9, 0.2172], ["Si", 0.3, 0.6, 0.2172], ["Si", 0.4, 0.3, 0.2172], ["Si", 0.5, 1.0, 0.2172], ["Si", 0.6, 0.7, 0.2172], ["Si", 0.7, 0.4, 0.2172], ["Si", 0.8, 0.1, 0.2172], ["Si", 0.9, 0.8, 0.2172], ["Si", 1.0, 0.5, 0.2172], ["C", 0.15, 0.05, 0.181], ["C", 0.45, 0.15, 0.181], ["C", 0.35, 0.45, 0.181], ["C", 0.65, 0.55, 0.181], ["C", 0.55, 0.85, 0.181], ["C", 0.85, 0.95, 0.181], ["C", 0.75, 0.25, 0.181], ["C", 0.05, 0.35, 0.181], ["C", 0.95, 0.65, 0.181], ["C", 0.25, 0.75, 0.181], ["Si", 0.0, 0.0, 0.1448], ["Si", 0.3, 0.1, 0.1448], ["Si", 0.2, 0.4, 0.1448], ["Si", 0.5, 0.5, 0.1448], ["Si", 0.4, 0.8, 0.1448], ["Si", 0.7, 0.9, 0.1448], ["Si", 0.6, 0.2, 0.1448], ["Si", 0.9, 0.3, 0.1448], ["Si", 0.8, 0.6, 0.1448], ["Si", 0.1, 0.7, 0.1448], ["C", 0.25, 0.25, 0.1086], ["C", 0.35, 0.95, 0.1086], ["C", 0.45, 0.65, 0.1086], ["C", 0.55, 0.35, 0.1086], ["C", 0.65, 0.05, 0.1086], ["C", 0.75, 0.75, 0.1086], ["C", 0.85, 0.45, 0.1086], ["C", 0.95, 0.15, 0.1086], ["C", 0.05, 0.85, 0.1086], ["C", 0.15, 0.55, 0.1086], ["Si", 0.0993, 0.2014, 0.0735], ["Si", 0.195, 0.901, 0.0714], ["Si", 0.2978, 0.602, 0.0719], ["Si", 0.4046, 0.301, 0.0714], ["Si", 0.5014, 0.0018, 0.0729], ["Si", 0.5983, 0.6987, 0.0726], ["Si", 0.6943, 0.3988, 0.0707], ["Si", 0.8006, 0.0995, 0.0713], ["Si", 0.9056, 0.7996, 0.0712], ["Si", 0.0007, 0.5001, 0.0728], ["C", 0.1487, 0.0556, 0.0372], ["C", 0.455, 0.1498, 0.035], ["C", 0.3524, 0.4523, 0.0367], ["C", 0.6422, 0.5496, 0.0338], ["C", 0.5513, 0.851, 0.039], ["C", 0.8601, 0.9494, 0.0343], ["C", 0.7435, 0.2485, 0.0346], ["C", 0.0494, 0.3497, 0.038], ["C", 0.9527, 0.647, 0.0355], ["C", 0.2416, 0.752, 0.0339], ["Si", 0.0014, 0.034, 0.997], ["Si", 0.2998, 0.1016, 0.0021], ["Si", 0.2053, 0.3869, 0.0032], ["Si", 0.4802, 0.5317, 0.9964], ["Si", 0.3966, 0.8181, 0.0035], ["Si", 0.7066, 0.8846, 0.0033], ["Si", 0.6082, 0.1685, 0.9949], ["Si", 0.8945, 0.3126, 0.0027], ["Si", 0.7991, 0.5988, 0.0018], ["Si", 0.102, 0.6691, 0.9947], ["O", 0.162, 0.5217, 0.9756], ["O", 0.7513, 0.9524, 0.809], ["Sn", 0.1227, 0.5012, 0.8018], ["O", 0.6258, 0.6372, 0.7622], ["Sn", 0.7255, 0.3475, 0.5781], ["O", 0.7425, 0.3485, 0.793], ["O", 0.0205, 0.3447, 0.4591], ["O", 0.1811, 0.0622, 0.4595], ["O", 0.5935, 0.9304, 0.5801], ["O", 0.1609, 0.5107, 0.7357], ["O", 0.8486, 0.9256, 0.8948], ["Sn", 0.3945, 0.0277, 0.8515], ["O", 0.5684, 0.25, 0.6243], ["O", 0.0821, 0.9792, 0.9542], ["Sn", 0.8761, 0.7759, 0.7957], ["O", 0.8806, 0.994, 0.5687], ["O", 0.9368, 0.6447, 0.4625], ["O", 0.7536, 0.6991, 0.8449], ["O", 0.6709, 0.5553, 0.4589], ["Al", 0.623, 0.7855, 0.7233], ["O", 0.0097, 0.4422, 0.851], ["O", 0.99, 0.9324, 0.4863], ["Al", 0.2645, 0.4265, 0.6072], ["O", 0.8555, 0.3944, 0.5301], ["O", 0.3534, 0.9597, 0.9763], ["O", 0.4592, 0.1485, 0.4584], ["Al", 0.2991, 0.4724, 0.5157], ["O", 0.6233, 0.4876, 0.6833], ["O", 0.5607, 0.9637, 0.7317], ["Al", 0.4174, 0.3194, 0.8118], ["O", 0.264, 0.3376, 0.4797], ["Al", 0.0761, 0.7093, 0.6133], ["Sn", 0.5324, 0.3602, 0.9002], ["Al", 0.191, 0.8201, 0.8156], ["O", 0.7293, 0.405, 0.8932], ["O", 0.0443, 0.7193, 0.9473], ["Sn", 0.441, 0.1922, 0.5718], ["O", 0.6663, 0.5358, 0.5895], ["Sn", 0.0362, 0.8651, 0.903], ["O", 0.7546, 0.0198, 0.6531], ["Sn", 0.811, 0.4856, 0.8419], ["O", 0.485, 0.4558, 0.8428], ["Sn", 0.2441, 0.1274, 0.6655], ["O", 0.3887, 0.229, 0.7034], ["O", 0.9022, 0.5703, 0.78], ["Al", 0.9034, 0.9609, 0.6244], ["O", 0.3424, 0.026, 0.5494], ["O", 0.8486, 0.4554, 0.9767], ["O", 0.1529, 0.5884, 0.491], ["Sn", 0.5343, 0.6078, 0.6317], ["Al", 0.2788, 0.3539, 0.7336], ["Al", 0.3774, 0.92, 0.7384], ["O", 0.259, 0.235, 0.6105], ["O", 0.3282, 0.9314, 0.7944], ["Al", 0.4348, 0.6109, 0.7711], ["O", 0.2373, 0.3203, 0.7925], ["O", 0.3945, 0.712, 0.5992], ["O", 0.6385, 0.1819, 0.5446], ["Sn", 0.6804, 0.1064, 0.7664], ["O", 0.5267, 0.8422, 0.4588], ["O", 0.7506, 0.7426, 0.976], ["Sn", 0.7347, 0.4682, 0.7395], ["O", 0.4462, 0.6864, 0.9758], ["O", 0.1457, 0.2943, 0.6936], ["O", 0.7314, 0.9589, 0.4863], ["O", 0.5385, 0.9128, 0.8738], ["O", 0.1717, 0.8576, 0.5892], ["Al", 0.3612, 0.8855, 0.5888], ["O", 0.9385, 0.177, 0.9752], ["O", 0.4024, 0.3901, 0.5606], ["O", 0.8977, 0.4072, 0.7022], ["O", 0.4285, 0.5395, 0.4823], ["Al", 0.7084, 0.877, 0.8643], ["O", 0.6099, 0.7794, 0.6634], ["O", 0.7433, 0.2488, 0.4572], ["O", 0.0167, 0.0713, 0.659], ["Al", 0.0662, 0.4588, 0.6882], ["O", 0.2221, 0.9752, 0.7096], ["Al", 0.712, 0.0052, 0.5415], ["O", 0.877, 0.0952, 0.7351], ["O", 0.4565, 0.4578, 0.9498], ["O", 0.4234, 0.7468, 0.7314], ["O", 0.2516, 0.245, 0.9765], ["O", 0.6646, 0.2499, 0.713], ["Sn", 0.8442, 0.2091, 0.678], ["O", 0.8704, 0.2837, 0.619], ["O", 0.0366, 0.7506, 0.8431], ["O", 0.2747, 0.6507, 0.8047], ["Sn", 0.9917, 0.5383, 0.5286], ["O", 0.1672, 0.4715, 0.5604], ["O", 0.5099, 0.1593, 0.7992], ["Sn", 0.9957, 0.9259, 0.7122], ["O", 0.6594, 0.0172, 0.9759], ["O", 0.2542, 0.7741, 0.4565], ["Al", 0.5189, 0.3308, 0.6757], ["O", 0.4335, 0.435, 0.7565], ["O", 0.5793, 0.2282, 0.9468], ["Al", 0.5921, 0.9477, 0.6382], ["O", 0.1248, 0.5506, 0.6416], ["O", 0.3874, 0.2241, 0.8686], ["O", 0.2136, 0.9231, 0.867], ["O", 0.9579, 0.6825, 0.5715], ["O", 0.3926, 0.4586, 0.6498], ["O", 0.8136, 0.8117, 0.7313], ["Sn", 0.0941, 0.0047, 0.5394], ["O", 0.0599, 0.8497, 0.7695], ["O", 0.4078, 0.9929, 0.6385], ["O", 0.9774, 0.8145, 0.653]]}, "definitions": "The barrier for holes is the channel's valence edge less the insulator's, and that for electrons is the insulator's conduction edge less the channel's. By our own rule, the glass's valence edge passes over one filled level for every 20 anions, which in oxides usually puts it 0.2 to 0.7 eV under the highest, and with nitrogen can put it further. Its conduction edge passes over up to as many empty levels that are spread over fewer than ten atoms.", "run_times": ["r²SCAN and HSE06 on the channel's crystal in our DFT code (8 atoms): 9 s on 16 vCPUs (AMD EPYC).", "melt, quench and vibrations of the glass with PET-MAD, 6 runs (121 atoms): 2,527 to 3,013 s each on 4 vCPUs (AMD EPYC).", "r²SCAN relaxation of the glass in our DFT code, 6 runs (121 atoms): 102 to 208 s each on 16 vCPUs (AMD EPYC, Intel Xeon).", "levels of the glass in our DFT code, once with HSE06 and twice with dielectric-dependent PBE0, 6 runs (121 atoms): 276 to 430 s each on 16 vCPUs (AMD EPYC, Intel Xeon).", "melt and quench of the insulator on the channel with PET-MAD, 10 runs (238 atoms): 495 to 1,336 s each on 16 vCPUs (AMD EPYC, Intel Xeon).", "r²SCAN relaxation of the stack in our DFT code, 10 runs (238 atoms): 74 to 360 s each on 16 vCPUs (AMD EPYC, Intel Xeon)."]}